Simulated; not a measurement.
{"formula": "RaLuF5", "space_group": "C2/c", "property": "spin–orbit splittings at the band edges", "method": {"name": "r²SCAN with spin–orbit coupling", "program": "dft", "known_error": "In our tests on 11 semiconductors with no atom heavier than tellurium, r²SCAN's split-off energies were typically 5% under the measured ones (in Carrier and Wei, arXiv:cond-mat/0403409), while its gaps are usually too narrow, and its spin splittings have had only one test against measurement (Sakano et al., arXiv:1205.3005)."}, "notes": ["The bands, and so the gap, were made self-consistent with spin–orbit coupling, with no atom moved.", "The crystal has an inversion, which with time reversal keeps every level twofold, so no band's spins are split.", "r²SCAN puts lutetium's filled 4f level too high, so it may form the valence top here or mix into it, where a real crystal's doesn't.", "Coordinates of k are in the reciprocal axes of the conventional cell.", "The remaining notes are on the crystal's structure and ground state.", "Nearly all the compounds of Ra from which the hull is built are copies of like elements' compounds, so a missing competing phase is likelier than usual.", "r²SCAN puts Lu's filled 4f levels above fluorine's 2p band, so a fluoride's gap can be too narrow in r²SCAN. In our tests two Lu fluorides' gaps lay 1.2 to 1.3 eV under those with Y in place of Lu, against 0.2 to 0.3 in HSE06.", "The gap of a halide in r²SCAN is typically 25 to 35% too narrow, by our tests.", "With spin–orbit coupling a gap in r²SCAN is usually too narrow, so it needn't be nearer the real one than the gap without."], "values": {"r²SCAN_gap_without_the_coupling_eV": 7.31, "r²SCAN_gap_with_the_coupling_eV": 6.76, "valence_top_at": "near k = (0.31, 0.02, −0.23)", "conduction_bottom_at": "Γ", "valence_spin_splitting_meV": 0, "valence_spin_splitting_coefficient_α_eV_Å": 0, "conduction_spin_splitting_meV": 0, "conduction_spin_splitting_coefficient_α_eV_Å": 0}, "structure": {"cell": {"a": 4.479, "b": 16.232, "c": 5.894, "beta": 92.21}, "sites": [["Ra", "4e", 0, 0.1696, 0.25], ["Lu", "4e", 0, 0.4281, 0.25], ["F", "4e", 0, 0.8861, 0.25], ["F", "8f", 0.0122, 0.3211, 0.0186], ["F", "8f", 0.2234, 0.469, 0.5861]], "relaxed_in": "r²SCAN", "starting_structure": "a guess, made by putting other elements into another crystal's structure, with its cell estimated from like compounds, by learned potentials and a fit to DFT's volumes"}, "ground_state": {"method": "r²SCAN", "program": "dft", "energy_above_hull_meV_per_atom": 13, "magnetic_order": "none"}, "notes_on_the_results": {"notes": ["Without the coupling, neither edge is a threefold level that lies clear of the other bands, so no split-off energy is given."]}, "run_times": {"this_property": ["r²SCAN+SOC single point with band energies (14 atoms, 40 k-points, with a search for the band edges over many further k-points): 8.4 min on 16 vCPUs (Intel Xeon)."]}}